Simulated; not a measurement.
{"formula": "Nb2Pd8Ga", "space_group": "Immm", "property": "relaxed structure and formation energy", "method": {"name": "r²SCAN", "program": "dft", "known_error": "On alloys and other crystals with few anions or none in our tests, it missed measured formation enthalpies by 0.05 eV per atom and volumes by 1.5% on average. Its competing phases and elements may have used any of our builds. Put on one zero, their energies agreed within 0.13 meV per atom in nine of ten, but about one magnetic run in fifty ended in another state."}, "notes": ["A learned potential took the relaxation's first steps, and DFT finished it. No distortion of lower symmetry was looked for, except any that an order of spins or orbitals brings, so the crystal may be unstable against one.", "The hull is built from a list of measured and predicted phases of these elements, in the same method. Most of those were relaxed by a learned potential and then loosely by DFT, which in a few left the potential's cell as it was.", "In our tests the cohesive energies of 22 transition metals missed by 0.4 eV per atom on average, and a compound carries its elements' errors in proportion.", "The states at the Fermi level are averaged over about 0.1 eV.", "A label such as Pd1 counts that element's sites, in the structure's order.", "The formation energy is relative to bcc Nb, fcc Pd (ferromagnetic in r²SCAN, unlike the real metal; the moments lower that metal by about 10 meV per Pd atom) and α-Ga.", "Our list of phases has no other structure of this formula, so none was compared."], "structure": {"cell": {"a": 4.528, "b": 5.677, "c": 13.367}, "sites": [["Nb", "4i", 0, 0, 0.1895], ["Pd", "4g", 0, 0.2425, 0], ["Pd", "4j", 0.5, 0, 0.3171], ["Pd", "8l", 0, 0.2641, 0.3612], ["Ga", "2c", 0.5, 0.5, 0]], "relaxed_in": "r²SCAN", "before_relaxation": {"source": "a calculated one from the Alexandria database", "space_group": "Immm", "cell": {"a": 4.559, "b": 5.732, "c": 13.514}, "sites": [["Nb", "4i", 0, 0, 0.1897], ["Pd", "4g", 0, 0.2419, 0], ["Pd", "4j", 0.5, 0, 0.3168], ["Pd", "8l", 0, 0.2644, 0.3615], ["Ga", "2c", 0.5, 0.5, 0]]}}, "values": {"formation_energy_eV_per_atom": -0.412, "energy_above_hull_meV_per_atom": 85, "cohesive_energy_eV_per_atom": 4.82, "band_gap_eV": 0.0, "states_at_fermi_level_per_eV_per_atom": 0.42, "unenhanced_sommerfeld_coefficient_mJ_per_K2_per_mol_of_atoms": 0.99, "density_g_per_cm3": 10.7, "volume_Å3_per_atom": 15.62, "magnetic_order": "none", "dimensions_of_bonding": 3, "is_polar": false, "nearest_neighbours_Å": {"Pd–Ga": 2.38, "Pd–Pd": 2.68, "Nb–Pd": 2.72}, "neighbours": {"Nb": "12 Pd at 2.72 to 2.88 Å [anticuboctahedron]", "Pd1": "2 Ga at 2.69 Å, 8 Pd at 2.75 to 2.93 Å and 2 Nb at 2.88 Å", "Pd2": "8 Pd (2 at 2.73, 4 at 2.78 and 2 at 2.85 Å) and 4 Nb (2 at 2.83 and 2 at 2.84 Å) [anticuboctahedron]", "Pd3": "1 Ga at 2.38 Å, 7 Pd at 2.68 to 3.00 Å and 3 Nb (2 at 2.72 and 1 at 2.74 Å)", "Ga": "8 Pd (4 at 2.38 and 4 at 2.69 Å) [cube]"}, "shortest_distances_of_other_pairs_Å": {"Nb–Nb": 3.97}, "lowest_mixture_of_other_formulas": [{"formula": "NbPd3", "space_group": "Pmmn", "share_of_atoms": 0.727, "formation_energy_eV_per_atom": -0.442, "structure_is_from": "the Materials Project"}, {"formula": "Pd2Ga", "space_group": "Pnma", "share_of_atoms": 0.273, "formation_energy_eV_per_atom": -0.645, "structure_is_from": "the Materials Project"}], "energy_above_that_mixture_meV_per_atom": 85}, "notes_on_the_results": {"notes": ["No lower state came from starting with parallel or opposed spins."]}, "run_times": {"relaxation_and_ground_state": ["The learned potential PET-MAD, first guess at the structure, which DFT may not use (11 atoms): 10 s on 4 vCPUs (AMD EPYC).", "r²SCAN single point, 9 runs (11 atoms): from 14 s (240 k-points, light settings) to 42 s (540 k-points) on 4 vCPUs (Intel Xeon), summing to 3.6 min.", "r²SCAN single point, 4 runs (22 atoms, spin-polarised, light settings): from 24 s to 36 s (both of those: 120 k-points) on 16 vCPUs (Intel Xeon), summing to 2.0 min.", "r²SCAN relaxation (11 atoms, 240 k-points, 5 steps): 20 s on 16 vCPUs (Intel Xeon).", "r²SCAN single point with band energies (11 atoms, 240 k-points, bands at 210 k-points): 28 s on 16 vCPUs (Intel Xeon).", "Together these used 60 vCPU-minutes."]}}